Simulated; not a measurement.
{"material": "amorphous Si₆₈B₂₂Mg₁₀ oxide", "nominal_atomic_percent": {"B": 7.89, "Mg": 3.58, "O": 64.16, "Si": 24.37}, "how_its_cells_were_made": "The learned potential PET-MAD-S 1.6 cooled 6 melts of about 101 atoms (starting temperature 4300 to 4500 K) at 120 K/ps, with its pressure corrected to DFT's, to 45% of their starting temperature, and then to 300 K in a few ps. VASP, in r²SCAN+rVV10 without spin, then relaxed each glass's atoms and volume at 0 K. Springs kept the hot anions from pairing. So fast a quench leaves more disorder than a real glass has, and the composition may really crystallise or unmix.", "caution": "Some of these results are doubtful; see the notes after them.", "cells": 6, "density": {"method": "The volume that VASP's r²SCAN+rVV10 gave after the learned potential's quench.", "known_error": "It was 4% from the measured density (root mean square) in 45 oxide glasses and dense films.", "caution": "Some of these results are doubtful; see the notes after them.", "g_per_cm3": 2.23, "notes_on_the_results": {"caution": ["In cell 6, 10% of the volume lies over 2.2 Å from any atom, where another cell of this glass has 2%. Such holes can put the density, the conductivity and the dielectric constants far under a dense film's."]}}, "thermal_conductivity": {"method": "Calculated by the harmonic theory of Allen and Feldman, in r²SCAN+rVV10 without spin, by our plane-wave PAW DFT code. That relaxed each cell's atoms again at its volume, to 0.003 eV/Å, and found its force constants by perturbation theory, at 500 eV and Γ. They were interpolated to 4×4×4 wavevectors, with the long-ranged forces of the Born charges. A mode's diffusivity sums its couplings to the others by the heat flux, and we gave that sum's delta function a Gaussian's standard deviation of 1.5 to 1.6 meV, which is four spacings of the lower half of the modes. The modes have Bose–Einstein statistics, and the structure is frozen at every temperature. Anharmonicity, the long free paths of sound waves, any electrons' heat and a film's interfaces are left out.", "known_error": "It usually reads low, and it failed its check on films. For about 55 bulk oxide glasses at room temperature, it gave a median 0.8 of the measured value, and 0.65 to 1.1 for eight in ten. About a quarter of those were measured as diffusivities, which we multiplied by our own heat capacities. For 19 oxide and nitride films the median was 0.8 too, but that range was 0.5 to 1.6, and it predicted the changes between one laboratory's films no better than assuming none. In–Zn and In–Ga–Zn oxides read 0.45 to 0.75, and no oxide of Hf or Zr could be checked. Other temperatures are nearly unchecked, and the cold values can be much lower still, as Si₃N₄'s was at 100 K.", "numerical_tests": "In tests on three to fourteen oxide cells each, other k-points, a higher cutoff or HSE06 moved the value at 300 K by under 2%. Twice the atoms moved Al₂O₃'s by 2%, and SiO₂'s by −1 ± 8%. VASP's force constants, with our own sum, agreed within 3% in two cells.", "cautions": ["Some of these results are doubtful; see the notes after them."], "at_300_k_w_per_m_k": 0.859, "its_standard_error_over_the_cells": 0.03, "by_cell_at_300_k_w_per_m_k": {"1": 0.792, "2": 0.95, "3": 0.874, "4": 0.933, "5": 0.769, "6": 0.836}, "thermal_diffusivity_at_300_k_mm2_per_s": 0.497, "by_temperature_w_per_m_k": {"100 K": 0.433, "150 K": 0.599, "200 K": 0.714, "250 K": 0.797, "300 K": 0.859, "400 K": 0.945, "500 K": 1.0, "600 K": 1.04}, "notes_on_the_results": {"cautions": ["In cells 3 and 6, some interpolated modes away from Γ are imaginary, and are left out."]}}, "minimum_thermal_conductivity": {"method": "Cahill and Pohl's formula, for comparison, with the speeds of sound from Voigt's averages of VASP's r²SCAN+rVV10 elastic constants. For those a learned potential proposed how the ions follow a strain.", "known_error": "For about 75 oxides and nitrides, the value at 300 K was a median 1.0 times the measured one, and 0.7 to 1.6 for eight in ten. Such cells' Young's moduli average about a fifth under the measured ones, so the speeds are probably a tenth low.", "longitudinal_and_transverse_speeds_km_per_s": [5.24, 3.19], "at_300_k_w_per_m_k": 0.99, "at_high_temperature_w_per_m_k": 1.1}, "thermodynamics": {"method": "Our harmonic sums over the same r²SCAN+rVV10 modes of our DFT code, at constant volume.", "known_error": "They weren't checked against measurements. They leave out anharmonicity, expansion, the glass transition and the configurational entropy.", "heat_capacity_j_per_g_k": {"100 K": 0.285, "150 K": 0.44, "200 K": 0.571, "250 K": 0.681, "300 K": 0.775, "400 K": 0.92, "500 K": 1.02, "600 K": 1.09}, "vibrational_entropy_at_300_k_j_per_k_and_mole_of_atoms": 14.3, "zero_point_energy_mev_per_atom": 107.0}, "vibrations": {"method": "Our sums over the same harmonic r²SCAN+rVV10 modes and Allen–Feldman diffusivities of our DFT code, with the cells pooled. A participation ratio is 1 where all atoms share a mode's energy equally.", "known_error": "They weren't checked against measurements. In four cells of various glasses, VASP's wavenumbers agreed within about 5 cm⁻¹ (root mean square). So small a cell describes the lowest band poorly, and overstates a localised mode's participation ratio.", "columns": ["per cent of the modes", "their mean diffusivity in mm²/s", "per cent of the conductivity at 300 K", "their mean participation ratio at Γ", "per cent of the infrared intensity at Γ, by the Born charges of every cell"], "by_wavenumber_per_cm": {"0 to 100": [6.7, 0.85, 19.4, 0.47, 0.1], "100 to 200": [11.7, 0.696, 26.8, 0.44, 0.5], "200 to 300": [11.3, 0.576, 19.9, 0.45, 1.3], "300 to 400": [11.9, 0.46, 15.0, 0.46, 3.2], "400 to 500": [10.8, 0.333, 8.6, 0.44, 8.4], "500 to 600": [6.5, 0.242, 3.1, 0.31, 3.9], "600 to 700": [6.3, 0.248, 2.5, 0.26, 3.1], "700 to 800": [5.7, 0.287, 2.1, 0.3, 4.1], "800 to 900": [5.3, 0.136, 0.8, 0.18, 5.2], "900 to 1000": [4.2, 0.077, 0.3, 0.11, 10.0], "1000 to 1100": [6.5, 0.161, 0.6, 0.16, 24.5], "1100 to 1200": [6.4, 0.225, 0.6, 0.17, 14.3], "1200 to 1300": [2.5, 0.137, 0.1, 0.08, 4.7], "1300 to 1400": [2.2, 0.166, 0.1, 0.07, 10.0], "1400 to 1500": [1.7, 0.179, 0.1, 0.05, 5.0], "1500 to 1600": [0.2, 0.121, 0.0, 0.03, 0.9], "2000 to 2100": [0.2, 0.03, 0.0, 0.02, 0.8]}}, "dielectric_response": {"method": "Perturbation theory in r²SCAN+rVV10 by our DFT code, on a shifted 2×2×2 mesh, with the ions' part from the harmonic modes at Γ. One soft mode can dominate that part in a cell, so these are medians over every cell.", "known_error": "These weren't themselves checked against measurements. In 356 oxide cells both constants were a median 2% above those of a method in VASP, whose static constant erred by about 25% against measured oxides. That one was 1.6 to 1.8 times too high for five of nine films with much La or Zr, and only 0.4 to 0.6 of the four highest measured constants, those of Nb₂O₅, SrTa₂O₆, LaLuO₃ and a bismuth borate.", "electronic_dielectric_constant": 2.21, "static_dielectric_constant": 4.25, "mean_born_charges_e": {"B": 2.21, "Mg": 2.0, "O": -1.6, "Si": 3.2}}, "notes_on_the_results": {"caution": ["In these cells, as last relaxed in r²SCAN+rVV10 by our DFT code, boron has only two neighbours within 2 Å at 3 of 48 sites. The learned potential's fast quench often leaves such atoms, which a real glass needn't have. In r²SCAN+rVV10, cells with them typically have a harmonic mode at 1,800 to 2,100 cm⁻¹, which cells without them lack."]}, "run_times": ["r²SCAN+rVV10 relaxation, perturbation theory with a field and Allen–Feldman sums in our DFT code, 6 runs (100 to 103 atoms): 368 to 823 s each on 16 vCPUs (AMD EPYC)."]}